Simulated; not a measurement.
{"series": "on Si(100)-(2×1), with one H on each dimer atom: a precursor of Si binds at Si–H and loses NEt₂ as HNEt₂", "what_changes": "the rest of the precursor", "about": "These values are gathered from the members' own records, and the series may have further members that aren't given here. A pair of members is compared in the methods that have both. The methods disagree on it if two put it in opposite orders, each by more than any stated margin, and it's otherwise too close to tell if one is within that margin. Signs are counted likewise. A percentage is null where the mean size is within the margin. Agreement between methods doesn't show that they're right.", "quantities": [{"quantity": "the largest rise on the whole way from the reactants to the products, any desorption included, in eV", "methods_and_checks": [{"for": ["SiH₂(NEt₂)₂"], "about": "Plane-wave PAW DFT on slabs in the DFT code, with no zero-point terms. A learned potential proposed the structures, r²SCAN+rVV10 converged them, and any other method is a single point on those. This sort of step hasn't been checked against measurements. Where 17 of our saddles' energies from the gas were set against experiments, mostly for small molecules on silicon and metals, r²SCAN+rVV10 was off by 0.38 eV on average (70% of their mean size), and too low in 16. On the same structures the error was 0.30 eV (55%) in rev-vdW-DF2, 0.28 eV (51%) in RPBE. RPBE has no dispersion term, so can put a state that dispersion binds, as it does a large adsorbed molecule, far too high. The methods' agreement is therefore also counted without it."}, {"for": ["SiMe₃(NEt₂)"], "about": "Plane-wave PAW DFT on slabs in the DFT code, with no zero-point terms. A learned potential proposed the structures, r²SCAN+rVV10 converged them, and any other method is a single point on those. This sort of step hasn't been checked against measurements. Where 17 of our saddles' energies from the gas were set against experiments, mostly for small molecules on silicon and metals, r²SCAN+rVV10 was off by 0.38 eV on average (70% of their mean size), and too low in 16. On the same structures the error was 0.30 eV (55%) in rev-vdW-DF2, 0.28 eV (51%) in RPBE. RPBE has no dispersion term, so can put a state that dispersion binds, as it does a large adsorbed molecule, far too high. The methods' agreement is therefore also counted without it. A value “on a cluster” is a hybrid's on the slab, corrected to the named method on a cluster that is cut from it, and so isn't independent of that hybrid's."}], "members": [{"member": "SiH₂(NEt₂)₂", "note": "Its own record lists a doubt. One of its bonds parts where no saddle was located, so its value may be too low. Its saddle is very loose, or another motion's.", "r²SCAN+rVV10": 0.96, "HSE06-D3(BJ)": 0.86, "rev-vdW-DF2": 0.93, "RPBE": 1.53, "ωB97M-V": 1.1}, {"member": "SiMe₃(NEt₂)", "r²SCAN+rVV10": 1.23, "CCSD(T) on a cluster": 1.33, "HSE06-D3(BJ)": 1.15, "rev-vdW-DF2": 1.17, "RPBE": 2.01, "ωB97M-V": 1.35}], "agreement": {"margin": 0.03, "all methods but RPBE and CCSD(T) on a cluster": {"on_each_member's_sign": {"agree": 2, "disagree": 0}, "on_each_pair's_order": {"agree": 1, "disagree": 0}}, "all methods": {"on_each_member's_sign": {"agree": 2, "disagree": 0}, "on_each_pair's_order": {"agree": 1, "disagree": 0}}, "HSE06-D3(BJ) against r²SCAN+rVV10": {"on_each_member's_sign": {"agree": 2, "disagree": 0}, "on_each_pair's_order": {"agree": 1, "disagree": 0}, "mean_difference": -0.09, "mean_absolute_difference_as_percent_of_the_mean_size": 8.2, "mean_absolute_difference_in_changes_between_members_as_percent_of_their_mean_size": 7.4}, "rev-vdW-DF2 against r²SCAN+rVV10": {"on_each_member's_sign": {"agree": 2, "disagree": 0}, "on_each_pair's_order": {"agree": 1, "disagree": 0}, "mean_difference": -0.045, "mean_absolute_difference_as_percent_of_the_mean_size": 4.1, "mean_absolute_difference_in_changes_between_members_as_percent_of_their_mean_size": 11.1}, "ωB97M-V against r²SCAN+rVV10": {"on_each_member's_sign": {"agree": 2, "disagree": 0}, "on_each_pair's_order": {"agree": 1, "disagree": 0}, "mean_difference": 0.13, "mean_absolute_difference_as_percent_of_the_mean_size": 11.9, "mean_absolute_difference_in_changes_between_members_as_percent_of_their_mean_size": 7.4}, "RPBE against r²SCAN+rVV10": {"on_each_member's_sign": {"agree": 2, "disagree": 0}, "on_each_pair's_order": {"agree": 1, "disagree": 0}, "mean_difference": 0.675, "mean_absolute_difference_as_percent_of_the_mean_size": 61.6, "mean_absolute_difference_in_changes_between_members_as_percent_of_their_mean_size": 77.8}}}, {"quantity": "the adsorption energy, in eV", "methods_and_checks": [{"for": ["SiH₂(NEt₂)₂"], "about": "Plane-wave PAW DFT on slabs in the DFT code, with no zero-point terms. A learned potential proposed the structures, r²SCAN+rVV10 converged them, and any other method is a single point on those. This sort of step hasn't been checked against measurements. Where 17 of our saddles' energies from the gas were set against experiments, mostly for small molecules on silicon and metals, r²SCAN+rVV10 was off by 0.38 eV on average (70% of their mean size), and too low in 16. On the same structures the error was 0.30 eV (55%) in rev-vdW-DF2, 0.28 eV (51%) in RPBE. RPBE has no dispersion term, so can put a state that dispersion binds, as it does a large adsorbed molecule, far too high. The methods' agreement is therefore also counted without it."}, {"for": ["SiMe₃(NEt₂)"], "about": "Plane-wave PAW DFT on slabs in the DFT code, with no zero-point terms. A learned potential proposed the structures, r²SCAN+rVV10 converged them, and any other method is a single point on those. This sort of step hasn't been checked against measurements. Where 17 of our saddles' energies from the gas were set against experiments, mostly for small molecules on silicon and metals, r²SCAN+rVV10 was off by 0.38 eV on average (70% of their mean size), and too low in 16. On the same structures the error was 0.30 eV (55%) in rev-vdW-DF2, 0.28 eV (51%) in RPBE. RPBE has no dispersion term, so can put a state that dispersion binds, as it does a large adsorbed molecule, far too high. The methods' agreement is therefore also counted without it. A value “on a cluster” is a hybrid's on the slab, corrected to the named method on a cluster that is cut from it, and so isn't independent of that hybrid's."}], "members": [{"member": "SiH₂(NEt₂)₂", "note": "Its own record lists a doubt.", "r²SCAN+rVV10": -0.6, "HSE06-D3(BJ)": -0.79, "rev-vdW-DF2": -0.62, "RPBE": 0.5, "ωB97M-V": -0.78}, {"member": "SiMe₃(NEt₂)", "r²SCAN+rVV10": -0.55, "CCSD(T) on a cluster": -0.66, "HSE06-D3(BJ)": -0.69, "rev-vdW-DF2": -0.56, "RPBE": 0.44, "ωB97M-V": -0.69}], "agreement": {"margin": 0.03, "all methods but RPBE and CCSD(T) on a cluster": {"on_each_member's_sign": {"agree": 2, "disagree": 0}, "on_each_pair's_order": {"agree": 1, "disagree": 0}}, "all methods": {"on_each_member's_sign": {"agree": 0, "disagree": 2}, "on_each_pair's_order": {"agree": 0, "disagree": 1}}, "HSE06-D3(BJ) against r²SCAN+rVV10": {"on_each_member's_sign": {"agree": 2, "disagree": 0}, "on_each_pair's_order": {"agree": 1, "disagree": 0}, "mean_difference": -0.165, "mean_absolute_difference_as_percent_of_the_mean_size": 28.7, "mean_absolute_difference_in_changes_between_members_as_percent_of_their_mean_size": 100.0}, "rev-vdW-DF2 against r²SCAN+rVV10": {"on_each_member's_sign": {"agree": 2, "disagree": 0}, "on_each_pair's_order": {"agree": 1, "disagree": 0}, "mean_difference": -0.015, "mean_absolute_difference_as_percent_of_the_mean_size": 2.6, "mean_absolute_difference_in_changes_between_members_as_percent_of_their_mean_size": 20.0}, "ωB97M-V against r²SCAN+rVV10": {"on_each_member's_sign": {"agree": 2, "disagree": 0}, "on_each_pair's_order": {"agree": 1, "disagree": 0}, "mean_difference": -0.16, "mean_absolute_difference_as_percent_of_the_mean_size": 27.8, "mean_absolute_difference_in_changes_between_members_as_percent_of_their_mean_size": 80.0}, "RPBE against r²SCAN+rVV10": {"on_each_member's_sign": {"agree": 0, "disagree": 2}, "on_each_pair's_order": {"agree": 0, "disagree": 1}, "mean_difference": 1.04, "mean_absolute_difference_as_percent_of_the_mean_size": 181.7, "mean_absolute_difference_in_changes_between_members_as_percent_of_their_mean_size": 220.0}}}, {"quantity": "the reaction energy, in eV", "methods_and_checks": [{"for": ["SiH₂(NEt₂)₂"], "about": "Plane-wave PAW DFT on slabs in the DFT code, with no zero-point terms. A learned potential proposed the structures, r²SCAN+rVV10 converged them, and any other method is a single point on those. This sort of step hasn't been checked against measurements. Where 17 of our saddles' energies from the gas were set against experiments, mostly for small molecules on silicon and metals, r²SCAN+rVV10 was off by 0.38 eV on average (70% of their mean size), and too low in 16. On the same structures the error was 0.30 eV (55%) in rev-vdW-DF2, 0.28 eV (51%) in RPBE. RPBE has no dispersion term, so can put a state that dispersion binds, as it does a large adsorbed molecule, far too high. The methods' agreement is therefore also counted without it."}, {"for": ["SiMe₃(NEt₂)"], "about": "Plane-wave PAW DFT on slabs in the DFT code, with no zero-point terms. A learned potential proposed the structures, r²SCAN+rVV10 converged them, and any other method is a single point on those. This sort of step hasn't been checked against measurements. Where 17 of our saddles' energies from the gas were set against experiments, mostly for small molecules on silicon and metals, r²SCAN+rVV10 was off by 0.38 eV on average (70% of their mean size), and too low in 16. On the same structures the error was 0.30 eV (55%) in rev-vdW-DF2, 0.28 eV (51%) in RPBE. RPBE has no dispersion term, so can put a state that dispersion binds, as it does a large adsorbed molecule, far too high. The methods' agreement is therefore also counted without it. A value “on a cluster” is a hybrid's on the slab, corrected to the named method on a cluster that is cut from it, and so isn't independent of that hybrid's."}], "members": [{"member": "SiH₂(NEt₂)₂", "note": "Its own record lists a doubt.", "r²SCAN+rVV10": 0.07, "HSE06-D3(BJ)": -0.16, "rev-vdW-DF2": 0.01, "RPBE": 0.29, "ωB97M-V": 0.09}, {"member": "SiMe₃(NEt₂)", "r²SCAN+rVV10": 0.05, "CCSD(T) on a cluster": 0.03, "HSE06-D3(BJ)": -0.2, "rev-vdW-DF2": -0.01, "RPBE": 0.23, "ωB97M-V": 0.07}], "agreement": {"margin": 0.03, "all methods but RPBE and CCSD(T) on a cluster": {"on_each_member's_sign": {"agree": 0, "disagree": 2}, "on_each_pair's_order": {"agree": 0, "disagree": 0, "too_close_to_tell": 1}}, "all methods": {"on_each_member's_sign": {"agree": 0, "disagree": 2}, "on_each_pair's_order": {"agree": 0, "disagree": 0, "too_close_to_tell": 1}}, "HSE06-D3(BJ) against r²SCAN+rVV10": {"on_each_member's_sign": {"agree": 0, "disagree": 2}, "on_each_pair's_order": {"agree": 0, "disagree": 0, "too_close_to_tell": 1}, "mean_difference": -0.24, "mean_absolute_difference_as_percent_of_the_mean_size": 400.0, "mean_absolute_difference_in_changes_between_members_as_percent_of_their_mean_size": null}, "rev-vdW-DF2 against r²SCAN+rVV10": {"on_each_member's_sign": {"agree": 0, "disagree": 0, "too_close_to_tell": 2}, "on_each_pair's_order": {"agree": 0, "disagree": 0, "too_close_to_tell": 1}, "mean_difference": -0.06, "mean_absolute_difference_as_percent_of_the_mean_size": 100.0, "mean_absolute_difference_in_changes_between_members_as_percent_of_their_mean_size": null}, "ωB97M-V against r²SCAN+rVV10": {"on_each_member's_sign": {"agree": 2, "disagree": 0}, "on_each_pair's_order": {"agree": 0, "disagree": 0, "too_close_to_tell": 1}, "mean_difference": 0.02, "mean_absolute_difference_as_percent_of_the_mean_size": 33.3, "mean_absolute_difference_in_changes_between_members_as_percent_of_their_mean_size": null}, "RPBE against r²SCAN+rVV10": {"on_each_member's_sign": {"agree": 2, "disagree": 0}, "on_each_pair's_order": {"agree": 0, "disagree": 0, "too_close_to_tell": 1}, "mean_difference": 0.2, "mean_absolute_difference_as_percent_of_the_mean_size": 333.3, "mean_absolute_difference_in_changes_between_members_as_percent_of_their_mean_size": null}}}]}